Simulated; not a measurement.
{"formula": "YMgFe", "space_group": "Cmcm", "property": "plasma frequency and Fermi velocity", "method": {"name": "r²SCAN", "program": "The DFT code and BoltzTraP2 26.3.1", "known_error": "In our tests on 28 metals, its plasma frequencies missed the measured ones by 13% in the median and were mostly too high, most of all in the magnets Fe and FeSn, at 1.7 and 2.6 times the measured."}, "notes": ["BoltzTraP2 interpolated the bands from 936 irreducible k-points. The sums over the Fermi surface are at 300 K, without spin–orbit coupling. The plasma frequency is Drude's, unscreened. All electrons are taken to have one mean free path λ, which isn't calculated. Correlations that make electrons heavier are left out.", "These are the figures of the magnetic order that is given, and can change much with that order.", "The remaining notes are on the crystal's structure and ground state.", "r²SCAN puts the magnetic metals Cr, Fe and Co too low in energy beside many of their compounds, so one that has been made can seem unstable, most of all where that element is among its competing phases.", "r²SCAN can give a metal moments that are too large, or that the real one lacks, and can choose the wrong order."], "values": {"plasma_frequency_eV": 3.04, "rms_fermi_velocity_1e5_m_per_s": 3.59, "resistivity_times_mean_free_path_1e-16_ohm_m2": 22.4, "lowest_plasma_frequency_eV": 1.46, "highest_plasma_frequency_eV": 3.93, "resistivity_times_mean_free_path_along_best_axis_1e-16_ohm_m2": 14.2, "resistivity_times_mean_free_path_along_worst_axis_1e-16_ohm_m2": 67.5}, "structure": {"cell": {"a": 3.756, "b": 17.789, "c": 4.033}, "sites": [["Y", "4c", 0, 0.0915, 0.25], ["Mg", "4c", 0, 0.296, 0.25], ["Fe", "4c", 0, 0.4631, 0.25]], "relaxed_in": "r²SCAN", "starting_structure": "a calculated one from the Alexandria database"}, "ground_state": {"method": "r²SCAN", "program": "dft", "energy_above_hull_meV_per_atom": 114, "magnetic_order": "antiferromagnetic"}, "notes_on_the_results": {"notes": ["The plasma frequency is 3.93 eV along c, 3.17 along a and 1.46 along b, with a root mean square of 3.04. On their own k-mesh, these sums have 0.61 states per eV and atom at the Fermi level.", "The resistivity times λ is 14.2 × 10⁻¹⁶ Ω m² along c, 20.5 along a and 67.5 along b, with a harmonic mean of 22.4."]}, "run_times": {"this_property": ["r²SCAN single point with band energies, 8 runs (12 atoms, 320 k-points, spin-polarised): from 21 s (bands at 154 k-points) to 47 s (bands at 468 k-points) on 16 vCPUs (AMD EPYC), summing to 4.6 min.", "BoltzTraP2, band interpolation and Boltzmann transport, 4 runs (12 atoms, 18 bands): from 7 s (68 irreducible k-points) to 14 s (936 irreducible k-points) on 4 vCPUs (AMD EPYC), summing to 37 s.", "Together these used 76 vCPU-minutes."]}}